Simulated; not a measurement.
{"film": "Ru", "face": "Ru(0001)", "precursor": "Ru(acac)2(CO)2", "co_reactants": ["CH3OH"], "abbreviations": {"Hacac": "acetylacetone (enol), C5H8O2", "acac": "acetylacetonate, C5H7O2"}, "about": "A calculated cycle of thermal atomic layer deposition (ALD), in growth on one face of the film itself, so it says nothing of nucleation on another material. Its values are calculated, and use a measurement only where they say so. The precursor and the process may never have been tried, and volatility wasn't calculated. * marks an adsorbed species, (g) a gas and (s) a solid. Formulas show which atoms are joined, and no multiple bonds.", "caveat": "In rev-vdW-DF2's tests of this slab with Cl, CO and an adatom, a finer k-mesh than the energies' moved an energy of adsorption by up to 0.01 eV (0.5%), a wider cell (where the site was the same) by 0.01 eV (0.6%), and more held layers by 0.07 eV (3.3%), where the percentages are of those energies' mean size.", "series": ["Thermal ALD on Ru(0001) with CH3OH, in which the metal's precursor changes", "Thermal ALD on Ru(0001) from Ru(acac)2(CO)2, in which the co-reactant changes", "Thermal ALD from Ru(acac)2(CO)2 and CH3OH, in which the film or its face changes"], "conditions": "Ru(acac)2(CO)2 at 10 Pa for 2 s, then CH3OH at 100 Pa for 10 s, each followed by 5 s in vacuum.", "method": {"slab": "The slab was cut from the crystal at rev-vdW-DF2's lattice (a = 2.711, c = 4.276 Å), and is 6.4 Å thick, with its lowest 50% of atoms held.", "dft": "Plane-wave PAW DFT in our DFT code. Each adsorbed fragment and each step was calculated alone on a slab about 11 to 14 Å wide. Learned potentials proposed poses and paths, and rev-vdW-DF2 gave the structures and the adsorbates' harmonic vibrations. r²SCAN+rVV10, optB88-vdW and RPBE are single points on those. optB88-vdW is close kin to rev-vdW-DF2, so their agreement shows little. RPBE has no dispersion, and can leave a molecule unbound on those structures, which acts as a false barrier to its landing, so its kinetics means little for bulky precursors.", "network": "The steps were listed by rule: the loss of each ligand, the scissions of small fragments, chosen transfers of H and of ligands, and the ways to volatile products. A step outside that list may be faster. A metal complex or silane that any of our cycles doses is taken only in the pose in which it lands, even where a step makes it on the face. Some have a form that is lower by 0.2 to about 2 eV, so such a step can be far too slow. A larger ligand breaks down only by the one or two routes that a rough search with the learned potential PET-MAD found easiest, and takes H in one order. That choice matters: for one Ru precursor, adding other cycles' carbon fragments cut the growth 7 to 600 times, and the precursor's own deposition thousands of times.", "rates": "Harmonic transition-state theory, on the adsorbates' own modes less a saddle's lowest, with those under 50 cm⁻¹ raised to that, and ideal gases with their full entropy. There's no tunnelling, and equivalent paths count once. Diffusion and a molecule's landing in its adsorbed state are assumed to have no barrier. An atom joins or leaves a solid, with no barrier, as a bare adatom. On a flat face a lone one usually lies well above the solid, so the last ligand may leave more easily at a real step or island. A metal atom can also do so with one of the face's O, as at a kink, and in a further run with one halogen. Either can give etching, which may or may not be real. Where DFT's layers of a compound film's own elements, or of Al or Zn, gather into islands, atoms also pass straight between those and the solids, which can speed etching as well as growth, though a step's values are a lone adatom's. Other atoms first have to leave theirs.", "simulation": "Our own mean-field rate equations, with 15 sites a nm² and nothing fitted to measurements, ran from the clean face for up to 100 cycles. Residues can go on building up for thousands, so even a growth that isn't marked as still changing may later fall, or stop. By-products never return, one with a metal, Si or B but no C or H leaves no faster than its vapour pressure in that functional allows (where it isn't also a reactant, and the calculated solids and 100 Pa of O2 can make it up; RPBE's is often many powers of ten above the others', and can give false etching), and the face keeps its structure. In a cycle, residues stay on top and block the face, and a solid that their chemical potentials favour is only noted. The precursor was also run by itself, on the steps that all its cycles on this face share, and once more with its metal's carbides, nitrides, oxides and phosphides free to grow and one atomic layer of the film within reach. Any carbon of its own can also become graphite, with no barrier, in a third such run, and in no other. In those three its own O, and its N except on a nitride, are crowded as its other fragments are. No other solid has a surface of its own, so the model can miss the growth of an oxide that ends a real window. The cycles ended sooner only where they repeated exactly, or were very slow to integrate. Any others are marked as still changing if their deposit varied by over 5% plus 0.005 atoms a nm² in the last 30, unless they swing. A swing's mean can depend on the time steps. Bare foreign adatoms that are under 1e-20 a site name no solid, unless the face also holds islands of them, or bare carbon chains.", "crowding": "A fragment's binding weakens as in DFT's layers of it, or of one with the same two or more atoms other than H, and steeply beyond the densest, which a small cell can make too sharp for a large ligand. Any other, and NH3, is raised by the layer's spreading pressure times its van der Waals footprint, and if it's volatile by at most its binding. Any attraction in DFT's layers is left out, unless single atoms gather into islands. A gas with a calculated vapour pressure counts as volatile above 1e-4 Pa, a sharp switch that can itself start or stop the growth. Only this cycle's own layers lend their curves, so another cycle on this face may crowd the same fragment differently. A molecule that may lie on top of the layer takes almost no room, so one that evaporates slowly can pile up past a layer. A metal complex's saddle is raised as its reactants are, and any other by the mean of its two sides. There are no hydrogen bonds between unlike species, so NH3 and H2O are hindered too much. In 5678 of our rev-vdW-DF2 calculations of a fragment or a saddle in a layer of another, made after this rule was chosen, the mean rise was 0.52 eV, and 0.80 eV by this rule, whose mean error was 0.50 eV (77% of the rises' mean size). 40% of those layers were of O, CO, Cl or F, and 75% on pure metals. A full layer can jam, since a step's products need their whole size in it, which can give a false lack of growth. Growth can be very sensitive to those sizes: making one residue 7% smaller cut one cycle's a hundredfold, and giving fragments that differ only in H their own sizes, in place of one, moved some onsets by over 200 K, in several functionals alike. The model also assumes that H crowds only H, that bare metal atoms crowd only each other, that a co-reactant's own O, N, halogen, Si, B, Al or Zn species crowd only each other (but for O beside a halide or oxide precursor), and that all the rest crowd each other. In DFT's layers those groups do crowd each other. The assumption stands in for a real layer's defects and for reactions on top of it, so the groups' amounts can add up to more than a real face holds. One further run has a single group. Where a layer was calculated in two cells, and its lone fragment binds more strongly in the wider one than in the narrower, that gain is left out, as is any smaller repulsion."}, "checks_against_measurements": ["This model missed our pass mark against published processes (70% of each outcome right, and temperatures within 50 K, better than guessing their median and 75% in order). So did an earlier version, whose cases guided its changes. It ran at its own doses, on flat faces, and is fitted to no case, but wasn't built blind to any. Growth counted, self-limited or not, at any temperature that the paper tried, unless one foreign solid stayed favoured. The figures are rev-vdW-DF2's. Its new cases are too few for a pass. Of 6 processes that grew the metal, it grew it in 3, but all of those are just old cases with one more dose. In 6 that grew an oxide or a nitride, it grew no metal, but nothing else either. For 7 precursors, its temperatures of decomposition were a mean 219 K from the published ones (42% of the absolute temperature; +162 K with its sign), or 120 K (23%; +40 K) if their carbon can become graphite, against 85 K for guessing their median. Many of the published ones are only upper bounds, and one is disputed. On the old cases, which are no test of the changes, it grew the metal in 19 of the 24 that did (RPBE in 4, and rev-vdW-DF2 in 2 if every adsorbate crowds every other), and wrongly in 3 of the 11 that didn't. It was off by 78 K (16%; +58 K) in 18 lowest reported temperatures of growth, against 47 K for guessing, and by 267 K (50%; +255 K) in 8 of decomposition, or 126 K (24%; +37 K) with graphite, against 86 K. Temperatures outside 50 to 650 °C count as those ends, and without graphite 9 of the 15 precursors didn't decompose below 650 °C. Most of the processes that grew the metal burn the ligands of Ru, Rh or Ir, and none confirms the model's growth from a chloride, or of a silicide or an aluminide.", "Against the tabulated enthalpies of 26 whole reactions of 12 precursors (halides, carbonyls and RuO₄), for each molecule of precursor, the mean absolute error was 1.57 eV (47% of the mean size) in rev-vdW-DF2, 1.59 (47%) in r²SCAN+rVV10, 1.94 (57%) in optB88-vdW and 1.76 (52%) in RPBE. Every one was too far uphill in every method, so the methods' spread doesn't show this error. VASP repeated three of them in all but RPBE, and was a further 0.05 to 0.36 eV uphill (2% to 13% of the error). In rev-vdW-DF2, 93 differences between them of over 0.3 eV (5.1 on average) were 15% off, and 95% had the right sign. So rev-vdW-DF2 missed our pass mark (0.5 eV and 15%). For 3 that burn two precursors' ligands, the mean absolute error was 5.53 eV (8.9% of the mean size) in rev-vdW-DF2, 4.46 (7.1%) in r²SCAN+rVV10, 5.67 (9.1%) in optB88-vdW and 4.88 (7.8%) in RPBE. So rev-vdW-DF2 missed our pass mark (the same).", "Against 15 barriers of small molecules on Ru, Rh, Ir and NiAl, derived from measurements (three are those of functionals that match molecular beams, one of them RPBE), the mean absolute error was 0.41 eV (46% of the mean size) in rev-vdW-DF2, 0.50 (55%) in r²SCAN+rVV10, 0.35 (39%) in optB88-vdW and 0.16 (18%) in RPBE. On average rev-vdW-DF2 put the 7 from the gas 0.56 eV (77%) too low, the 5 splittings on the surface 0.29 eV (31%) too low and the 3 recombinations 0.28 eV (22%) too high. In rev-vdW-DF2, 29 differences between them of over 0.2 eV (0.87 on average) were 58% off, and 86% had the right sign. So rev-vdW-DF2 missed our pass mark (0.2 eV and 25%, with differences under 50% off and 85% right in sign). RPBE met it. Trends between faces are barely tested. No measured case had a halogen, a precursor or a large ligand, or was on Mo or a silicide.", "Against 9 binding energies of H, O and small molecules on Ru, Rh and Ir, derived from measurements, the mean absolute error was 0.33 eV (29% of the mean size) in rev-vdW-DF2, 0.49 (43%) in r²SCAN+rVV10, 0.33 (29%) in optB88-vdW and 0.29 (25%) in RPBE. In rev-vdW-DF2, all of them were too strong. RPBE's error is mostly that of NH₃ and two alkanes, which it binds too weakly or not at all. In rev-vdW-DF2, 7 differences between them of over 0.2 eV (0.61 on average) were 25% off, and 100% had the right sign. So rev-vdW-DF2 missed our pass mark (0.2 eV and 25%, with differences under 50% off and 85% right in sign). Trends between faces are barely tested. No measured case had a halogen, a precursor or a large ligand, or was on Mo or a compound."], "this_network": {"fragments": 59, "steps": {"with a saddle": 88, "with no saddle on their lowest proposed path": 3, "with an estimated top": 1}, "layers": 11}, "how_steps_are_given": "Each functional's list is the reaction energy and the barrier (electronic, in eV), and log10 of the rate constant per second at 200, 300 and 400 °C. All are for the bare face, and count from reactants that lie apart, so crowding changes them. A rate is the constant times each reactant's coverage, and a landing's is for one site at its dose's pressure. The bonds and the prefactor are rev-vdW-DF2's, and the prefactor goes with the electronic barrier at 300 °C. The lists of fastest steps rank only scissions, chosen transfers and desorption, and not additions or most other reverse steps, which may be faster.", "cycle": {"simulation": "rev-vdW-DF2's at 400 °C", "outcome": "no growth of Ru, with solid C favoured", "route": "A closed route for one unit of film, which doesn't run at any useful rate. It's pieced together from the commonest steps in any of that simulation's cycles, with a preference for taking up a co-reactant and for ordinary by-products.", "net": {"reaction": "Ru(acac)2(CO)2(g) + 2 CH3OH(g) → Ru(s) + 9/2 C2H4(g) + 3 CO2(g) + 2 HCHO(g)", "electronic energy, and free energy at 200, 300 and 400 °C with each gas at 1 bar, in eV": {"rev-vdW-DF2": [4.46, -0.73, -1.69, -2.64], "r²SCAN+rVV10": [5.21, 0.01, -0.94, -1.89], "optB88-vdW": [4.48, -0.72, -1.67, -2.62], "RPBE": [2.67, -2.52, -3.48, -4.43]}, "agreement": "The functionals agree on the sign at 300 °C, where they differ by up to 2.54 eV, or 131% of its mean size.", "by_other_methods": {"about": "Enthalpy at 298 K, partly from measurement. The gases and the solid's free atoms are in each method, in Gaussians, with rev-vdW-DF2's vibrations. The atoms condense by their elements' measured enthalpies of sublimation (CRC Handbook, 2000), and a compound forms from its elements in rev-vdW-DF2. It has no spin–orbit coupling, whose lowering of a heavy atom would put deposition further downhill. No rate or simulation uses it. Against the tabulated enthalpies of 12 reductions of gaseous halides and oxides by H₂, the mean absolute error was 0.46 eV (20% of the mean size) in ωB97M-V, 0.55 (23%) in ωB97M(2) and 0.35 (15%) in CCSD(T). So ωB97M-V missed our pass mark (0.5 eV and 15%). On the 26 reactions by which the slabs' methods were checked, the mean absolute error was 0.72 eV (21% of the mean size) in ωB97M-V, 0.85 (25%) in ωB97M(2) and 0.32 (9.4%) in CCSD(T). On the 3 that burn ligands, the mean absolute error was 1.68 eV (2.7% of the mean size) in ωB97M-V, 1.68 (2.7%) in ωB97M(2) and 0.32 (2.1%) in CCSD(T) (on the 1 that gave a value). No scored case had Rh or Ir.", "enthalpy_at_25_°C_eV": {"CCSD(T)": 3.47, "ωB97M-V": 3.37, "ωB97M(2)": 3.95}}}, "doses": [{"dose": "Ru(acac)2(CO)2", "sum": "Ru(acac)2(CO)2(g) + 4 CHC* + 1/2 C2* → Ru(s) + 9/2 C2H4(g) + 6 CCO*", "steps": [{"step": "Ru(acac)2(CO)2(g) → Ru(acac)2(CO)2*", "rev-vdW-DF2": [-2.88, 0.0, 3.6, 3.6, 3.6], "r²SCAN+rVV10": [-3.7, 0.0, 3.6, 3.6, 3.6], "optB88-vdW": [-2.76, 0.0, 3.6, 3.6, 3.6], "RPBE": [0.52, 0.52, -9.6, -8.7, -8.1]}, {"step": "Ru(acac)2(CO)2* → Ru(CH3C(O)CHC(CH2)O)(acac)(CO)2* + H*", "rev-vdW-DF2": [-1.63, 0.04, 13.0, 13.1, 13.1], "r²SCAN+rVV10": [-1.8, 0.05, 13.0, 13.1, 13.1], "optB88-vdW": [-1.52, 0.07, 13.0, 13.0, 13.0], "RPBE": [-0.78, 0.06, 13.0, 13.0, 13.1], "bonds_at_the_saddle": "C–H 1.41 Å", "log10_prefactor": 13.4}, {"step": "Ru(CH3C(O)CHC(CH2)O)(acac)(CO)2* → Ru(acac)(CO)2* + CH3C(O)CHC(CH2)O*", "note": "Its lowest proposed path had no saddle. Any further barrier is the height of a pose on that path over the lowest one.", "rev-vdW-DF2": [-0.63, 0.51, 7.4, 8.4, 9.0], "r²SCAN+rVV10": [-0.58, 0.58, 6.7, 7.7, 8.5], "optB88-vdW": [-0.45, 0.52, 7.3, 8.3, 8.9], "RPBE": [-0.52, 0.57, 6.7, 7.8, 8.5], "log10_prefactor": 12.8}, {"step": "Ru(acac)(CO)2* → Ru(acac)(CO)* + CO*", "rev-vdW-DF2": [0.14, 0.37, 10.6, 11.3, 11.9], "r²SCAN+rVV10": [0.18, 0.37, 10.5, 11.3, 11.8], "optB88-vdW": [-0.04, 0.27, 11.5, 12.1, 12.5], "RPBE": [-0.89, 0.07, 13.0, 13.1, 13.1], "bonds_at_the_saddle": "Ru–C 2.89 Å", "log10_prefactor": 14.5}, {"step": "Ru(acac)(CO)* → Ru(acac)* + CO*", "rev-vdW-DF2": [0.16, 0.18, 10.5, 10.7, 10.9], "r²SCAN+rVV10": [0.18, 0.18, 11.6, 11.6, 11.6], "optB88-vdW": [0.14, 0.27, 9.5, 9.9, 10.2], "RPBE": [0.0, 0.83, 3.6, 5.0, 6.0], "bonds_at_the_saddle": "Ru–C 2.34 Å", "log10_prefactor": 12.3}, {"step": "Ru(acac)* → Ru(CH3C(O)CHC(CH2)O)* + H*", "rev-vdW-DF2": [-0.72, 0.23, 10.7, 10.9, 11.0], "r²SCAN+rVV10": [-0.91, 0.08, 12.4, 12.2, 12.1], "optB88-vdW": [-0.56, 0.43, 8.6, 9.2, 9.5], "RPBE": [0.11, 1.06, 1.9, 3.6, 4.8], "bonds_at_the_saddle": "C–H 1.39 Å", "log10_prefactor": 12.9}, {"step": "Ru(CH3C(O)CHC(CH2)O)* → Ru* + CH3C(O)CHC(CH2)O*", "rev-vdW-DF2": [-0.05, 0.51, 7.1, 8.0, 8.7], "r²SCAN+rVV10": [-0.1, 0.51, 7.1, 8.0, 8.7], "optB88-vdW": [0.04, 0.51, 7.1, 8.0, 8.7], "RPBE": [0.18, 0.55, 6.7, 7.7, 8.4], "bonds_at_the_saddle": "Ru–O 2.33 Å", "log10_prefactor": 12.5}, {"step": "CH3C(O)CHC(CH2)O* → CH2C(O)CHC(CH2)O* + H*", "times": "2", "rev-vdW-DF2": [-0.6, 0.17, 11.9, 12.1, 12.2], "r²SCAN+rVV10": [-0.65, 0.18, 11.8, 12.0, 12.1], "optB88-vdW": [-0.53, 0.25, 11.0, 11.3, 11.5], "RPBE": [-0.47, 0.27, 10.9, 11.2, 11.4], "bonds_at_the_saddle": "C–H 1.44 Å", "log10_prefactor": 13.5}, {"step": "CH2C(O)CHC(CH2)O* → CH2C(O)CHC(CH)O* + H*", "times": "2", "rev-vdW-DF2": [0.43, 0.96, 4.6, 6.2, 7.2], "r²SCAN+rVV10": [0.42, 0.98, 4.4, 6.0, 7.1], "optB88-vdW": [0.56, 1.09, 3.3, 5.0, 6.3], "RPBE": [0.59, 1.13, 2.9, 4.7, 6.0], "bonds_at_the_saddle": "C–H 1.65 Å", "log10_prefactor": 14.6}, {"step": "CH2C(O)CHC(CH)O* → CH2C(O)CHC(C)O* + H*", "times": "2", "rev-vdW-DF2": [-0.2, 0.45, 9.4, 10.1, 10.6], "r²SCAN+rVV10": [-0.29, 0.41, 9.9, 10.5, 10.9], "optB88-vdW": [-0.16, 0.5, 8.9, 9.7, 10.2], "RPBE": [-0.2, 0.45, 9.4, 10.1, 10.5], "bonds_at_the_saddle": "C–H 1.62 Å", "log10_prefactor": 14.0}, {"step": "CH2C(O)CHC(C)O* → CH2C(CH)O* + CCO*", "times": "2", "rev-vdW-DF2": [0.13, 0.92, 5.1, 6.7, 7.9], "r²SCAN+rVV10": [0.21, 1.06, 3.6, 5.5, 6.9], "optB88-vdW": [0.12, 0.91, 5.2, 6.8, 8.0], "RPBE": [-0.25, 0.66, 7.9, 9.1, 9.9], "bonds_at_the_saddle": "C–C 1.93 Å", "log10_prefactor": 14.9}, {"step": "CH2C(CH)O* → CH2C(C)O* + H*", "times": "2", "rev-vdW-DF2": [-0.27, 0.37, 10.2, 10.7, 11.1], "r²SCAN+rVV10": [-0.33, 0.36, 10.3, 10.8, 11.2], "optB88-vdW": [-0.23, 0.41, 9.7, 10.3, 10.8], "RPBE": [-0.22, 0.41, 9.7, 10.3, 10.8], "bonds_at_the_saddle": "C–H 1.61 Å", "log10_prefactor": 14.0}, {"step": "CH2C(C)O* → CCO* + CH2*", "times": "2", "rev-vdW-DF2": [-0.27, 0.54, 8.8, 9.7, 10.3], "r²SCAN+rVV10": [-0.24, 0.63, 7.9, 9.0, 9.7], "optB88-vdW": [-0.24, 0.61, 8.1, 9.1, 9.8], "RPBE": [-0.49, 0.41, 10.3, 10.9, 11.3], "bonds_at_the_saddle": "C–C 1.91 Å", "log10_prefactor": 14.5}, {"step": "CH2* → CH* + H*", "times": "2", "rev-vdW-DF2": [-0.59, 0.07, 12.9, 12.9, 13.0], "r²SCAN+rVV10": [-0.65, 0.06, 13.0, 13.0, 13.0], "optB88-vdW": [-0.57, 0.08, 12.7, 12.8, 12.8], "RPBE": [-0.55, 0.07, 12.8, 12.9, 12.9], "bonds_at_the_saddle": "C–H 1.50 Å", "log10_prefactor": 13.5}, {"step": "CH* → C* + H*", "times": "2", "rev-vdW-DF2": [0.05, 0.84, 5.2, 6.6, 7.6], "r²SCAN+rVV10": [-0.04, 0.82, 5.4, 6.8, 7.8], "optB88-vdW": [0.11, 0.9, 4.6, 6.1, 7.2], "RPBE": [0.12, 0.9, 4.7, 6.2, 7.2], "bonds_at_the_saddle": "C–H 1.62 Å", "log10_prefactor": 14.1}, {"step": "C2* + H* → CHC*", "times": "1/2", "rev-vdW-DF2": [-0.48, 0.82, 4.7, 6.3, 7.4], "r²SCAN+rVV10": [-0.42, 0.89, 4.1, 5.7, 6.9], "optB88-vdW": [-0.52, 0.83, 4.7, 6.3, 7.3], "RPBE": [-0.55, 0.82, 4.8, 6.3, 7.4], "bonds_at_the_saddle": "C–H 1.60 Å", "log10_prefactor": 13.5}, {"step": "CHC* + H* → CH2C*", "times": "9/2", "rev-vdW-DF2": [0.1, 0.9, 3.8, 5.4, 6.6], "r²SCAN+rVV10": [0.18, 0.94, 3.3, 5.1, 6.3], "optB88-vdW": [-0.03, 0.91, 3.7, 5.4, 6.6], "RPBE": [-0.05, 0.89, 3.9, 5.6, 6.8], "bonds_at_the_saddle": "C–H 1.48 Å", "log10_prefactor": 13.4}, {"step": "CH2C* + H* → CH2CH*", "times": "9/2", "rev-vdW-DF2": [0.52, 0.62, 6.5, 7.7, 8.5], "r²SCAN+rVV10": [0.57, 0.66, 6.1, 7.3, 8.2], "optB88-vdW": [0.5, 0.62, 6.5, 7.7, 8.5], "RPBE": [0.49, 0.6, 6.7, 7.8, 8.6], "bonds_at_the_saddle": "C–H 1.52 Å", "log10_prefactor": 13.1}, {"step": "CH2CH* + H* → C2H4*", "times": "9/2", "rev-vdW-DF2": [0.31, 0.59, 6.7, 7.9, 8.7], "r²SCAN+rVV10": [0.35, 0.62, 6.4, 7.6, 8.4], "optB88-vdW": [0.27, 0.59, 6.7, 7.9, 8.7], "RPBE": [0.28, 0.58, 6.8, 8.0, 8.7], "bonds_at_the_saddle": "C–H 1.57 Å", "log10_prefactor": 13.1}, {"step": "C2H4* → C2H4(g)", "times": "9/2", "rev-vdW-DF2": [1.45, 1.45, 1.4, 4.1, 6.0], "r²SCAN+rVV10": [1.72, 1.72, -1.5, 1.7, 3.9], "optB88-vdW": [1.28, 1.28, 3.3, 5.6, 7.3], "RPBE": [0.53, 0.53, 11.2, 12.2, 12.9], "log10_prefactor": 16.9}, {"step": "CO* + C* → CCO*", "times": "2", "rev-vdW-DF2": [0.63, 1.01, 1.9, 3.7, 5.0], "r²SCAN+rVV10": [0.81, 1.11, 0.8, 2.9, 4.3], "optB88-vdW": [0.62, 1.05, 1.4, 3.4, 4.7], "RPBE": [0.59, 1.03, 1.7, 3.6, 4.9], "bonds_at_the_saddle": "C–C 1.76 Å", "log10_prefactor": 12.6}, {"step": "Ru* → Ru(s)", "reaction_energy_eV": {"rev-vdW-DF2": -1.34, "r²SCAN+rVV10": -1.37, "optB88-vdW": -1.26, "RPBE": -1.24}}]}, {"dose": "CH3OH", "sum": "2 CH3OH(g) + 6 CCO* → 3 CO2(g) + 2 HCHO(g) + 4 CHC* + 1/2 C2*", "steps": [{"step": "CH3OH(g) → CH3OH*", "times": "2", "rev-vdW-DF2": [-0.76, 0.0, 5.2, 5.1, 5.1], "r²SCAN+rVV10": [-0.92, 0.0, 5.2, 5.1, 5.1], "optB88-vdW": [-0.78, 0.0, 5.2, 5.1, 5.1], "RPBE": [-0.12, 0.0, 2.7, 2.7, 2.8]}, {"step": "CH3OH* → CH3O* + H*", "times": "2", "rev-vdW-DF2": [-0.69, 0.74, 7.1, 8.1, 8.8], "r²SCAN+rVV10": [-0.77, 0.8, 6.4, 7.5, 8.3], "optB88-vdW": [-0.65, 0.78, 6.6, 7.7, 8.5], "RPBE": [-0.46, 0.84, 6.0, 7.2, 8.0], "bonds_at_the_saddle": "O–H 1.43 Å", "log10_prefactor": 14.6}, {"step": "CCO* → CO* + C*", "times": "3", "rev-vdW-DF2": [-0.63, 0.38, 9.0, 9.6, 10.0], "r²SCAN+rVV10": [-0.81, 0.31, 9.7, 10.2, 10.6], "optB88-vdW": [-0.62, 0.43, 8.4, 9.2, 9.7], "RPBE": [-0.59, 0.44, 8.4, 9.1, 9.6], "bonds_at_the_saddle": "C–C 1.76 Å", "log10_prefactor": 13.0}, {"step": "CCO* → C2* + O*", "times": "3", "rev-vdW-DF2": [-0.15, 1.95, -8.1, -4.7, -2.2], "r²SCAN+rVV10": [-0.38, 1.96, -8.2, -4.7, -2.3], "optB88-vdW": [-0.06, 2.05, -9.2, -5.5, -2.9], "RPBE": [0.3, 2.32, -12.1, -7.9, -5.0], "bonds_at_the_saddle": "C–O 1.78 Å", "log10_prefactor": 12.5}, {"step": "CH3O* → HCHO* + H*", "times": "2", "rev-vdW-DF2": [-0.02, 0.71, 6.7, 7.7, 8.5], "r²SCAN+rVV10": [-0.05, 0.71, 6.7, 7.7, 8.5], "optB88-vdW": [0.07, 0.79, 5.8, 7.0, 7.9], "RPBE": [0.13, 0.81, 5.6, 6.9, 7.7], "bonds_at_the_saddle": "C–H 1.49 Å", "log10_prefactor": 13.9}, {"step": "HCHO* → HCHO(g)", "times": "2", "rev-vdW-DF2": [1.39, 1.39, 3.1, 5.5, 7.2], "r²SCAN+rVV10": [1.61, 1.61, 0.8, 3.6, 5.6], "optB88-vdW": [1.36, 1.36, 3.5, 5.8, 7.4], "RPBE": [0.59, 0.59, 11.7, 12.6, 13.1], "log10_prefactor": 17.8}, {"step": "C2* + H* → CHC*", "times": "5/2", "values": "as above"}, {"step": "CO* + O* → CO2*", "times": "3", "rev-vdW-DF2": [1.39, 1.67, -4.9, -1.8, 0.4], "r²SCAN+rVV10": [1.45, 1.85, -6.7, -3.3, -0.9], "optB88-vdW": [1.46, 1.68, -5.0, -1.9, 0.3], "RPBE": [1.5, 1.68, -4.9, -1.8, 0.3], "bonds_at_the_saddle": "O–C 1.69 Å", "log10_prefactor": 12.9}, {"step": "CO2* → CO2(g)", "times": "3", "rev-vdW-DF2": [0.5, 0.5, 10.9, 11.8, 12.4], "r²SCAN+rVV10": [0.74, 0.74, 8.3, 9.7, 10.6], "optB88-vdW": [0.45, 0.45, 11.4, 12.2, 12.8], "RPBE": [-0.37, 0.0, 13.0, 13.1, 13.1], "log10_prefactor": 16.2}, {"step": "C* + H* → CH*", "times": "3/2", "rev-vdW-DF2": [-0.05, 0.79, 4.9, 6.4, 7.5], "r²SCAN+rVV10": [0.04, 0.86, 4.2, 5.8, 7.0], "optB88-vdW": [-0.11, 0.79, 5.0, 6.4, 7.5], "RPBE": [-0.12, 0.78, 5.1, 6.6, 7.6], "bonds_at_the_saddle": "C–H 1.62 Å", "log10_prefactor": 13.4}, {"step": "CH* + C* → CHC*", "times": "3/2", "rev-vdW-DF2": [0.3, 1.35, -1.4, 1.1, 2.9], "r²SCAN+rVV10": [0.41, 1.48, -2.8, 0.0, 1.9], "optB88-vdW": [0.32, 1.36, -1.5, 1.1, 2.8], "RPBE": [0.26, 1.31, -0.9, 1.5, 3.2], "bonds_at_the_saddle": "C–C 2.12 Å", "log10_prefactor": 13.0}]}]}, "competing_reactions": {"fastest_steps_of_each_reactant_and_ligand": {"Ru(acac)2(CO)2*": [{"step": "Ru(acac)2(CO)2* → Ru(CH3C(O)CHC(CH2)O)(acac)(CO)2* + H*", "values": "as above"}, {"step": "Ru(acac)2(CO)2* → Ru(acac)2(CO)* + CO*", "rev-vdW-DF2": [-1.41, 0.1, 11.3, 11.6, 11.8], "r²SCAN+rVV10": [-1.51, 0.24, 9.8, 10.4, 10.8], "optB88-vdW": [-1.33, 0.02, 12.2, 12.3, 12.4], "RPBE": [-0.73, 0.04, 12.0, 12.2, 12.3], "bonds_at_the_saddle": "Ru–C 2.38 Å", "log10_prefactor": 12.5}, {"step": "Ru(acac)2(CO)2* → Ru(acac)(CO)2* + acac*", "note": "Its top is the highest of several saddles.", "rev-vdW-DF2": [-1.73, 0.7, 5.7, 7.0, 8.0], "r²SCAN+rVV10": [-1.67, 0.76, 5.0, 6.5, 7.6], "optB88-vdW": [-1.52, 0.62, 6.5, 7.7, 8.6], "RPBE": [-0.88, 0.78, 4.8, 6.3, 7.4], "bonds_at_the_saddle": "Ru–O 2.09 Å", "log10_prefactor": 13.2}, {"step": "Ru(acac)2(CO)2* → Ru(acac)2(CO)2(g)", "rev-vdW-DF2": [2.88, 2.88, -10.0, -4.5, -0.7], "r²SCAN+rVV10": [3.7, 3.7, -18.8, -11.7, -6.8], "optB88-vdW": [2.76, 2.76, -8.8, -3.5, 0.2], "RPBE": [-0.52, 0.0, 13.0, 13.1, 13.1], "log10_prefactor": 20.8}], "CH3OH*": [{"step": "acac* + CH3OH* → Hacac* + CH3O*", "rev-vdW-DF2": [-0.11, 0.16, 11.7, 11.7, 11.8], "r²SCAN+rVV10": [-0.1, 0.16, 11.7, 11.7, 11.8], "optB88-vdW": [-0.09, 0.13, 11.9, 11.9, 11.9], "RPBE": [0.02, 0.38, 9.3, 9.8, 10.1], "bonds_at_the_saddle": "O–H 1.18 Å, O–H 1.23 Å", "log10_prefactor": 13.1}, {"step": "CH3OH* → CH3OH(g)", "rev-vdW-DF2": [0.76, 0.76, 8.6, 9.8, 10.7], "r²SCAN+rVV10": [0.92, 0.92, 6.9, 8.5, 9.5], "optB88-vdW": [0.78, 0.78, 8.4, 9.6, 10.5], "RPBE": [0.12, 0.12, 13.0, 13.1, 13.1], "log10_prefactor": 16.5}, {"step": "CH3OH* → CH3O* + H*", "values": "as above"}], "acac*": [{"step": "acac* → CH3C(O)CHC(CH2)O* + H*", "rev-vdW-DF2": [-0.54, 0.24, 12.0, 12.2, 12.4], "r²SCAN+rVV10": [-0.72, 0.12, 13.0, 13.1, 13.1], "optB88-vdW": [-0.45, 0.34, 11.0, 11.4, 11.7], "RPBE": [-0.41, 0.34, 11.0, 11.4, 11.7], "bonds_at_the_saddle": "C–H 1.43 Å", "log10_prefactor": 14.4}, {"step": "acac* + CH3OH* → Hacac* + CH3O*", "values": "as above"}], "CO*": [{"step": "CO* → CO(g)", "rev-vdW-DF2": [2.03, 2.03, -5.3, -1.7, 0.8], "r²SCAN+rVV10": [2.22, 2.22, -7.3, -3.4, -0.6], "optB88-vdW": [1.99, 1.99, -4.8, -1.3, 1.1], "RPBE": [1.65, 1.65, -1.2, 1.7, 3.7], "log10_prefactor": 16.2}, {"step": "CO* → C* + O*", "rev-vdW-DF2": [-0.25, 2.03, -8.7, -5.1, -2.5], "r²SCAN+rVV10": [-0.44, 2.07, -9.1, -5.4, -2.8], "optB88-vdW": [-0.18, 2.13, -9.8, -5.9, -3.2], "RPBE": [0.21, 2.42, -12.9, -8.5, -5.4], "bonds_at_the_saddle": "C–O 1.77 Å", "log10_prefactor": 12.8}]}, "the_precursor_alone": {"about": "One dose and purge of the precursor on the clean face at 400 °C, in rev-vdW-DF2's simulation.", "gases_given_off_less_taken_up_per_nm2": {"H2(g)": 13, "CO(g)": 11, "Ru(acac)2(CO)2(g)": -1.9}, "left_on_each_nm2": {"C2*": 5.2, "C*": 0.55, "CHC*": 0.12, "CH*": 0.067}, "one_of_its_routes": "Ru(acac)2(CO)2(g) → Ru(s) + 6 CO(g) + 7 H2(g) + 3 C2*", "steps": [{"step": "Ru(acac)2(CO)2(g) → Ru(acac)2(CO)2*", "values": "as above"}, {"step": "Ru(acac)2(CO)2* → Ru(CH3C(O)CHC(CH2)O)(acac)(CO)2* + H*", "values": "as above"}, {"step": "Ru(CH3C(O)CHC(CH2)O)(acac)(CO)2* → Ru(acac)(CO)2* + CH3C(O)CHC(CH2)O*", "values": "as above"}, {"step": "Ru(acac)(CO)2* → Ru(acac)(CO)* + CO*", "values": "as above"}, {"step": "Ru(acac)(CO)* → Ru(acac)* + CO*", "values": "as above"}, {"step": "Ru(acac)* → Ru(CH3C(O)CHC(CH2)O)* + H*", "values": "as above"}, {"step": "Ru(CH3C(O)CHC(CH2)O)* → Ru* + CH3C(O)CHC(CH2)O*", "values": "as above"}, {"step": "CH3C(O)CHC(CH2)O* → CH2C(O)CHC(CH2)O* + H*", "times": "2", "values": "as above"}, {"step": "CH2C(O)CHC(CH2)O* → CH2C(O)CHC(CH)O* + H*", "times": "2", "values": "as above"}, {"step": "CH2C(O)CHC(CH)O* → CH2C(O)CHC(C)O* + H*", "times": "2", "values": "as above"}, {"step": "CH2C(O)CHC(C)O* → CH2C(CH)O* + CCO*", "times": "2", "values": "as above"}, {"step": "CH2C(CH)O* → CH2C(C)O* + H*", "times": "2", "values": "as above"}, {"step": "CH2C(C)O* → CCO* + CH2*", "times": "2", "values": "as above"}, {"step": "CCO* → CO* + C*", "times": "4", "values": "as above"}, {"step": "CO* → CO(g)", "times": "6", "values": "as above"}, {"step": "CH2* → CH* + H*", "times": "2", "values": "as above"}, {"step": "Ru* → Ru(s)", "values": "as above"}, {"step": "CH* + C* → CHC*", "times": "3", "values": "as above"}, {"step": "CHC* → C2* + H*", "times": "3", "rev-vdW-DF2": [0.48, 1.31, 0.7, 2.9, 4.5], "r²SCAN+rVV10": [0.42, 1.31, 0.7, 2.9, 4.5], "optB88-vdW": [0.52, 1.35, 0.3, 2.6, 4.2], "RPBE": [0.55, 1.37, 0.0, 2.4, 4.0], "bonds_at_the_saddle": "C–H 1.60 Å", "log10_prefactor": 14.4}, {"step": "C* + H* → CH*", "values": "as above"}, {"step": "2 H* → H2*, with no saddle by assumption", "times": "7", "note": "Many starts of H2* fell apart as they relaxed on the learned potential PET-MAD, so the simulation lets it split and rejoin with no saddle, beside any path that has one. DFT didn't test that.", "reaction_energy_eV": {"rev-vdW-DF2": 0.71, "r²SCAN+rVV10": 0.77, "optB88-vdW": 0.67, "RPBE": 0.66}}, {"step": "H2* → H2(g)", "times": "7", "rev-vdW-DF2": [0.52, 0.52, 9.1, 9.9, 10.5], "r²SCAN+rVV10": [0.69, 0.69, 7.3, 8.5, 9.3], "optB88-vdW": [0.44, 0.44, 9.9, 10.6, 11.1], "RPBE": [0.28, 0.28, 11.6, 12.0, 12.3], "log10_prefactor": 14.5}]}, "by_thermodynamics": {"about": "Each reactant's most favourable overall reaction by itself or with the film, whatever its rate, among the calculated solids and this network's gases, by rev-vdW-DF2's free energy at 300 °C.", "Ru(acac)2(CO)2": {"reaction": "Ru(acac)2(CO)2(g) → Ru(s) + 11/2 C(s) + 3 CO2(g) + 7/2 CH4(g)", "electronic energy, and free energy at 200, 300 and 400 °C with each gas at 1 bar, in eV": {"rev-vdW-DF2": [-3.04, -6.67, -7.35, -8.02], "r²SCAN+rVV10": [-2.85, -6.47, -7.16, -7.82], "optB88-vdW": [-2.87, -6.49, -7.18, -7.85], "RPBE": [-3.36, -6.99, -7.67, -8.34]}, "agreement": "The functionals agree on the sign at 300 °C, where they differ by up to 0.51 eV, or 7% of its mean size."}, "CH3OH": {"reaction": "CH3OH(g) → 1/4 CO2(g) + 3/4 CH4(g) + 1/2 H2O(g)", "electronic energy, and free energy at 200, 300 and 400 °C with each gas at 1 bar, in eV": {"rev-vdW-DF2": [-0.68, -0.99, -1.04, -1.09], "r²SCAN+rVV10": [-0.7, -1.01, -1.06, -1.11], "optB88-vdW": [-0.68, -0.99, -1.04, -1.1], "RPBE": [-0.78, -1.09, -1.15, -1.2]}, "agreement": "The functionals agree on the sign at 300 °C, where they differ by up to 0.11 eV, or 10% of its mean size."}}, "decomposition_in_the_gas": {"method": "Single points in Gaussian bases in our DFT code, on PBE0-D3(BJ) structures, for the single steps that a search with the learned potential OrbMol-v2 found likeliest. Saddles have transition-state theory's rates, and bonds that break without one a ceiling, from rejoining at every collision. The rates are for 10 Pa of the vapour in 100 Pa of N2, and are forward ones alone, so less is lost where the products rejoin. Surfaces, chains and routes of several steps aren't counted, and can be far faster. Against 5 measured rates of silanes' and aluminium alkyls' eliminations at high pressure, the rates were off by a mean factor of 18.1 in ωB97M-V, 19.8 in PBE0-D3(BJ) and 86.0 in r²SCAN-D4. As free-energy barriers, in ωB97M-V, 8 differences between them of over 0.2 eV (0.68 on average) were 29% off, and 100% had the right sign. So ωB97M-V missed our pass mark (tenfold, with differences under 50% off and 85% right in sign). No transition metal's rate was checked, nor the slowing at low pressure. These rates aren't in the simulation.", "Ru(acac)2(CO)2": {"fastest_at_400_°C": "Ru(acac)2(CO)2 → Ru(acac)2(CO) + CO", "log10 of a ceiling on the calculated channels' forward rate per second at 200, 300 and 400 °C": {"ωB97M-V": [0.8, 3.8, 5.8], "PBE0-D3(BJ)": [-1.2, 2.2, 4.5], "r²SCAN-D4": [-3.8, 0.0, 2.6], "ωB97M(2)": [-1.1, 2.2, 4.6], "CCSD(T)": [-0.4, 2.8, 5.1]}}, "CH3OH": {"fastest_at_400_°C": "CH3OH → CH3 + OH", "log10 of a ceiling on the calculated channels' forward rate per second at 200, 300 and 400 °C": {"ωB97M-V": [-27.2, -20.1, -15.0], "PBE0-D3(BJ)": [-26.3, -19.3, -14.4], "r²SCAN-D4": [-24.5, -17.9, -13.2], "ωB97M(2)": [-27.5, -20.3, -15.2], "CCSD(T)": [-26.8, -19.7, -14.8]}}}}, "simulated_growth": {"about": "Simulated every 25 °C. Growth is the metal's atoms a nm² in the last cycle, and counts from 0.15. It's unlimited, as in chemical vapour deposition, if it's over 30 or if a dose of the precursor by itself still deposits over a quarter as much after 200 to 1,900 s of it, on the shared steps, which lack any traps or routes that this cycle's add. That deposit may then still be changing, by tenfold or more. What one reactant deposits otherwise is named at about that share, and etching is a net loss of the metal. Such rates assume an endless supply of gas. Self-limited growth needn't be saturated, since the cycle may clear the residues that stop a reactant by itself. A window is where growth is self-limited, the metal's share of the deposit is within 9 at.% of the film's, the precursor doesn't go on depositing with its residues, and no foreign solid is named. One is named only if it's favoured at the end of every dose (in unlimited growth, of the precursor's), among the elements and the incomplete set of compounds, nearly all binary, that were calculated. The face also has to hold over one atom a nm² of each of its foreign elements, even if only in whole ligands, so a solid may be favoured within a window too. Of several, the one that gains most for each of its atoms is named, though another may be more stable. All four functionals put every checked deposition from a halide, a carbonyl or RuO4 too far uphill, by about half of its enthalpy's mean size, so a lack of growth, or etching, may be false even where they agree.", "doubt": "The precursor's carbon has no sink in the model's main runs, so any that stays shuts the face, and limits the growth by assumption. A lack of deposition by the precursor alone, or a window's upper end, is therefore no sign that it's stable. In the other limit, if its carbon can also become graphite with no barrier, which may be too easy, the precursor alone first goes on depositing at 175 °C in rev-vdW-DF2. Only bare C atoms and chains become graphite, so any other fragments can jam the face, and delay that by over 100 K.", "rev-vdW-DF2": {"outcomes": {"50 to 650 °C": "no growth of Ru, with solid C favoured"}, "°C": [100, 150, 200, 250, 300, 350, 400], "Ru in a cycle": [0, 0, 0, 0, 0, 0, 0], "Ru from the precursor alone, with no sink for its carbon": [0, 0, 0, 0, 0, 0, 0], "Ru from the precursor alone, if its residues can form solids, and its carbon graphite, with no barrier": [0, 0.061, 2.5, 49, 460, 2900, 14000], "C left in broken ligands by its first dose": [12, 14, 18, 14, 12, 12, 11], "at_400_°C_where_the_cycles_give_no_growth": {"left_on_each_nm2": {"C2*": 5.4, "C*": 0.44, "CHC*": 0.12, "CH*": 0.07}, "most_limiting_step": "C2H2* → C2H2(g), in the dose and purge of CH3OH. Its barrier on the bare face is 3.22 eV. Made ten times faster both ways, it raises the growth a few cycles later from 0.00025 to 0.0013, the most of 30 tried that pile up no residue. Over the last 20 of 200 more cycles the mean growth is 0.002 with that haste, and 0.00025 without."}}, "r²SCAN+rVV10": {"outcomes": {"50 to 650 °C": "no growth of Ru, with solid C favoured"}, "°C": [100, 150, 200, 250, 300, 350, 400], "Ru in a cycle": [0, 0, 0, 0, 0, 0, 0], "Ru from the precursor alone, with no sink for its carbon": [0, 0, 0, 0, 0, 0, 0], "Ru from the precursor alone, if its residues can form solids, and its carbon graphite, with no barrier": [0, 0.011, 0.47, 11, 160, 1400, 8300], "C left in broken ligands by its first dose": [13, 12, 16, 16, 12, 12, 12], "at_400_°C_where_the_cycles_give_no_growth": {"left_on_each_nm2": {"C2*": 5.2, "CHC*": 0.4, "C*": 0.24, "CH*": 0.23}, "most_limiting_step": "C2H2* → C2H2(g), in the dose and purge of CH3OH. Its barrier on the bare face is 3.50 eV. Made ten times faster both ways, it raises the growth a few cycles later from 3.2e-05 to 0.00024, the most of 32 tried that pile up no residue. Over the last 20 of 200 more cycles the mean growth is 0.0017 with that haste, and 0.00021 without."}}, "optB88-vdW": {"outcomes": {"50 to 650 °C": "no growth of Ru, with solid C favoured"}, "°C": [100, 150, 200, 250, 300, 350, 400], "Ru in a cycle": [0, 0, 0, 0, 0, 0, 0], "Ru from the precursor alone, with no sink for its carbon": [0, 0, 0, 0, 0, 0, 0], "Ru from the precursor alone, if its residues can form solids, and its carbon graphite, with no barrier": [0, 0.21, 8.0, 130, 960, 4900, 22000], "C left in broken ligands by its first dose": [12, 15, 17, 12, 12, 11, 11], "at_400_°C_where_the_cycles_give_no_growth": {"left_on_each_nm2": {"C2*": 5.3, "C*": 0.54, "CHC*": 0.059}, "most_limiting_step": "C2H2* → C2H2(g), in the dose and purge of CH3OH. Its barrier on the bare face is 3.00 eV. Made ten times faster both ways, it raises the growth a few cycles later from 0.0017 to 0.014, the most of 31 tried that pile up no residue. Over the last 20 of 200 more cycles the mean growth is 0.015 with that haste, and 0.0017 without."}}, "RPBE": {"outcomes": {"50 to 650 °C": "no growth of Ru"}, "°C": [100, 150, 200, 250, 300, 350, 400], "Ru in a cycle": [0, 0, 0, 0, 0, 0, 0], "Ru from the precursor alone, with no sink for its carbon": [0, 0, 0, 0, 0, 0, 0], "Ru from the precursor alone, if its residues can form solids, and its carbon graphite, with no barrier": [0, 0, 0, 0, 0, 0, 0], "C left in broken ligands by its first dose": [0, 0, 0, 0, 0, 0, 0], "at_400_°C_where_the_cycles_give_no_growth": {"left_on_each_nm2": {"C*": 0.36, "O*": 0.36}, "most_limiting_step": "Ru(acac)2(CO)2* → Ru(CH3C(O)CHC(CH2)O)(acac)(CO)2* + H*, in the dose and purge of Ru(acac)2(CO)2. Its barrier on the bare face is 0.06 eV. Made ten times faster both ways, it raises the growth a few cycles later from 9.3e-08 to 1.7e-07, the most of 46 tried that pile up no residue. Over the last 20 of 200 more cycles the mean growth is 1.3e-07 with that haste, and 7.1e-08 without."}}, "rev-vdW-DF2, if every adsorbate crowds every other": {"50 to 650 °C": "no growth of Ru, with solid C favoured"}}, "one_simulated_cycle": {"about": "Cycle 100 of rev-vdW-DF2's simulation at 400 °C, on each nm². Only the largest amounts are given.", "doses": [{"dose": "Ru(acac)2(CO)2", "gases_given_off_less_taken_up": {"H2(g)": 0.047}, "left_after_its_purge": {"C2*": 5.4, "C*": 0.44, "CHC*": 0.068}}, {"dose": "CH3OH", "gases_given_off_less_taken_up": {"H2(g)": 0.99, "CH3OH(g)": -0.65, "CO(g)": 0.39, "HCHO(g)": 0.26}, "left_after_its_purge": {"C2*": 5.4, "C*": 0.44, "CHC*": 0.12, "CH*": 0.07}}]}, "simulated_window_up_to_400_°C": {"rev-vdW-DF2": "none", "r²SCAN+rVV10": "none", "optB88-vdW": "none", "RPBE": "none", "agreement": "No functional has one.", "rev-vdW-DF2, if every adsorbate crowds every other": "none"}}